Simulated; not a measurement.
{"formula": "Bi12RuO20", "space_group": "I23", "property": "piezoelectric response", "method": {"name": "r²SCAN, from the Berry phases and stresses of strained cells, the Born charges and the vibrations at Γ, at 0 K", "program": "dft", "known_error": "In our tests of r²SCAN on three crystals like wurtzite, d₃₃ was 2 to 20% from the measured one, and a soft crystal's coefficients, or those whose electrons' and atoms' parts largely cancel, can be much further off."}, "notes": ["The values leave out spin–orbit coupling.", "The remaining notes are on the crystal's structure and ground state.", "The gap in r²SCAN is typically 20 to 30% too narrow, by our tests.", "With spin–orbit coupling a gap in r²SCAN is usually too narrow, so it needn't be nearer the real one than the gap without."], "caution": "The crystal's structure or ground state is in some doubt; see the notes after the results.", "structure": {"cell": {"a": 10.234}, "sites": [["Bi", "24f", 0.0166, 0.176, 0.3199], ["Ru", "2a", 0, 0, 0], ["O", "8c", 0.192, 0.192, 0.192], ["O", "8c", 0.3938, 0.3938, 0.3938], ["O", "24f", 0.0117, 0.3663, 0.7458]], "relaxed_in": "r²SCAN", "starting_structure": "a calculated one from the Materials Project"}, "values": {"largest_longitudinal_e_C_per_m2": null, "largest_longitudinal_d_pC_per_N": null, "largest_shear_d_pC_per_N": null, "size_of_hydrostatic_d_pC_per_N": null, "largest_longitudinal_g_mV_m_per_N": null, "largest_thickness_coupling_k2_percent": null, "largest_shear_thickness_coupling_k2_percent": null, "largest_clamped_film_e31f_C_per_m2": null, "largest_harvesting_figure_GPa": null, "e_C_per_m2": null, "d_pC_per_N": null}, "ground_state": {"method": "r²SCAN", "program": "dft", "energy_above_hull_meV_per_atom": 41, "magnetic_order": "none"}, "notes_on_the_results": {"notes": ["No reliable coefficients were found. A vibration at Γ is imaginary, at 40i cm⁻¹, so in r²SCAN the crystal would distort, unless zero-point motion or heat holds it. The response to a strain is given only at a minimum. That vibration's kinetic energy is 56% Bi, 25% O and 19% Ru. Moving the atoms along the vibration at 40i cm⁻¹ would lower the space group to R3 or C2, or further, depending on how its components are combined.", "The remaining notes are on the crystal's structure and ground state.", "The ground state's band edges weren't searched for again with spin–orbit coupling, so its gap with that may be too wide."]}, "run_times": {"this_property": ["r²SCAN DFPT Γ-point phonons, permittivity and Born charges with their ground state (33 atoms, 4×4×4 k-mesh, further k-points of its own for the field's response): 9 s on one H100 GPU."]}}